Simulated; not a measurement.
{"material": "LaSi₂ on InGaAs₂(110)", "family": "semiconductors under one contact", "design": {"semiconductor": "InGaAs2", "face": "(110)", "contact": "LaSi2"}, "name": "LaSi₂ on InGaAs₂(110)", "semiconductor": "InGaAs2", "semiconductor_face": "(110)", "contact": "LaSi2", "contact_structure": "ThSi₂ type", "contact_space_group": "I4_1/amd", "spin": "none, so any magnetic order is left out", "terminating_element": null, "segregated_element": null, "method": "Periodic cells of alternating semiconductor and contact, each with two interfaces and its own orientation of the contact, which takes the strain. The learned potential PET-MAD chose each cell's endings and arrangement. Our DFT code then relaxed all but the semiconductor's middle in r²SCAN (PAW, 480 eV). A barrier joins r²SCAN's Fermi level to the bulk's HSE06 band edges through the electrostatic potential in that middle, with spin–orbit coupling in the valence edge. It and the interface energy are means of the cell's two interfaces. The interface energy is against the bulk semiconductor and the strained contact, whose strain energy is the learned potential's, at the chemical potentials given, which are in the middle of any range that is left free, and against the pure element for any added atoms. That with no reservoir has each cell at the potentials that favour it least, of those that the two crystals allow with the difference between the two mixed elements held as given. A relaxation has settled once its forces are under 0.12 eV/Å and the next step promises under 0.03 eV, or once they are under 0.35 eV/Å and two steps have gained under 0.03 eV.", "check_against_measurements": {"summary": "The calculated electron barriers were compared with 84 published values, for cleanly laid metals and a few silicides on 16 semiconductors, and their difference between two semiconductors under one contact was 0.42 eV off (root mean square), or 0.38 eV without two partly finished cases. Diamond, SiC, GaN and ZnO were then set aside, as their barriers had been 0.6 to 1.2 eV off in separate checks of changing the contact, and on the other eleven it was 0.30 eV off, against 0.58 eV for predicting none, with barriers that were 0.16 eV too low on average, and nearly 0.4 eV on ZnS, ZnTe and CdTe. The difference between two contacts on one III–V crystal was worse than predicting none, and so was that between two nitrides or other such compounds on Si or Ge. On Ge, counting a later comparison, six of the seven contacts that were calculated under 0.35 eV measure 0.49 to 0.60. The ordered alloys, InAs, GaSb, AlSb, AlP, BP, BAs, BeTe, CdSe, the polar faces of CdS, compound contacts on any of these but Si and Ge, hole barriers, interface energies and the effect of changing the face are unchecked.", "properties": {"electron barrier": {"bar": "missed, with an error in a change of 0.42 eV, against a bar of 0.40 and 1.50 for predicting no change, once two partly finished cases are counted", "least_change_taken_as_resolved": "0.45 eV"}}, "failed": {"a barrier's change between two contacts on one III–V crystal": "an error in a change of 0.22 eV, against a bar of 0.40 and 0.17 for predicting no change", "a barrier's change between two nitrides or other such compounds on Si or Ge": "an error in a change of 0.36 eV, against a bar of 0.40 and 0.26 for predicting no change"}}, "notes": ["arsenic's chemical potential is against its layers as r²SCAN relaxed them, which lie much further apart than in grey arsenic", "every interface is clean and at 0 K; the search lets the outer 3 to 4 Å of each crystal mix, which for a reactive metal can take up most or all of the contact, as that may be only 11 Å thick", "the search is short and can miss the lowest arrangement, and the barriers have no image lowering or band bending", "the k-mesh is shifted to leave out the zone's centre, so states at a band's very edge aren't sampled; a negative barrier means that the Fermi level lies in the band, and its size is rough", "VASP supplied the band edges' small steps from the k-mesh to the true extrema, and the spin–orbit shift", "the two mixed elements' chemical potentials differ as the energies of formation of InAs and GaAs do, or as nearly as the contact allows", "InGaAs₂ is an ordered crystal, which stands for the alloy with equal parts"], "caution": "Some of these results are doubtful; see the notes after them.", "electron_barrier_eV": -0.16, "hole_barrier_eV": 0.68, "hse06_band_gap_eV": 0.52, "interface_energy_J_per_m2": -0.19, "interface_energy_with_no_reservoir_J_per_m2": 0.66, "values_are": "means over the cells", "cells_without_a_result": 0, "barrier_standard_error_eV": 0.14, "barrier_standard_error_is": "from the 0.14 eV by which such a contact's cells usually scatter", "chemical_potentials_against_the_elements_eV": {"In": -0.36, "Ga": -0.49, "As": -0.36, "La": -1.06, "Si": -0.53}, "cells": [{"contact_face": "(001)", "contact_strains_percent": [0.7, -4.3], "area_angstrom2": 73.8, "formula": "As35Ga16In15La26Si40", "electron_barrier_eV": -0.16, "hole_barrier_eV": 0.68, "interface_energy_J_per_m2": -0.19, "rough_electron_barriers_at_the_semiconductors_upper_and_lower_faces_from_the_field_in_its_middle_eV": [-0.25, -0.07], "depth_of_the_deepest_atom_whose_bonding_differs_from_the_bulks_angstrom": 4.1, "k_mesh": [4, 2, 1], "largest_force_eV_per_angstrom": 0.086, "relaxation_settled": true, "thickest_mixed_layer_angstrom": 2.5, "contact_atoms": 66, "contact_atoms_over_3.6_angstrom_from_the_semiconductors": 50, "structure_from_the_learned_potential": {"lattice_angstrom": [[0.0, 5.92, 0.0], [-12.462, 0.0, 0.0], [-0.121, -1.5, 42.966]], "species": ["Si", "Si", "Si", "Si", "Si", "Si", "Si", "Si", "La", "La", "La", "La", "As", "As", "As", "Ga", "As", "In", "As", "In", "In", "La", "Ga", "Ga", "Ga", "As", "As", "As", "As", "In", "As", "In", "As", "In", "Ga", "As", "Ga", "As", "Ga", "As", "As", "In", "As", "In", "As", "In", "Ga", "As", "Ga", "As", "Ga", "As", "As", "In", "As", "In", "As", "In", "Ga", "As", "Ga", "As", "Ga", "As", "As", "As", "As", "In", "In", "In", "Ga", "Ga", "Ga", "As", "As", "As", "La", "As", "As", "As", "La", "La", "La", "La", "Si", "Si", "Si", "Si", "Si", "Si", "Si", "Si", "La", "La", "La", "La", "Si", "Si", "Si", "Si", "Si", "Si", "Si", "Si", "La", "La", "La", "La", "Si", "Si", "Si", "Si", "Si", "Si", "Si", "Si", "La", "La", "La", "La", "Si", "Si", "Si", "Si", "Si", "Si", "Si", "Si", "La", "La", "La", "La"], "cartesian_positions_angstrom": [[-5.376, 0.826, -15.144], [-2.271, 3.735, -15.09], [-11.608, 0.672, -15.068], [-8.559, 3.817, -15.105], [-7.03, 2.257, -14.192], [-0.735, 2.179, -14.069], [-3.919, 5.197, -14.067], [-10.086, 5.153, -13.725], [-10.08, 2.185, -12.822], [-3.818, 2.317, -12.665], [-0.734, 5.118, -12.613], [-6.88, 5.248, -12.664], [-6.86, 2.296, -11.91], [-3.78, 5.359, -11.743], [-0.697, 2.063, -11.705], [-10.338, 4.85, -10.927], [-8.252, 5.507, -9.766], [-11.236, 2.541, -9.681], [-0.204, 4.821, -9.423], [-4.883, 4.098, -9.342], [-2.222, 2.939, -9.397], [-7.965, 2.597, -9.243], [-4.125, 5.815, -7.317], [-12.472, 5.918, -7.242], [-8.24, 5.974, -7.23], [-6.105, 1.434, -7.33], [-10.381, 1.427, -7.313], [-2.081, 1.34, -7.282], [-8.308, 4.557, -5.193], [-10.385, 2.96, -5.193], [-4.154, 4.557, -5.193], [-6.231, 2.96, -5.193], [-12.462, 4.557, -5.193], [-2.077, 2.96, -5.193], [-8.308, 0.0, -3.116], [-10.385, 1.363, -3.116], [-4.154, 0.0, -3.116], [-6.231, 1.363, -3.116], [-12.462, 0.0, -3.116], [-2.077, 1.363, -3.116], [-8.308, 4.557, -1.038], [-10.385, 2.96, -1.038], [-4.154, 4.557, -1.038], [-6.231, 2.96, -1.038], [-12.462, 4.557, -1.038], [-2.077, 2.96, -1.038], [-8.308, 0.0, 1.038], [-10.385, 1.363, 1.038], [-4.154, 0.0, 1.038], [-6.231, 1.363, 1.038], [-12.462, 0.0, 1.038], [-2.077, 1.363, 1.038], [-8.308, 4.557, 3.116], [-10.385, 2.96, 3.116], [-4.154, 4.557, 3.116], [-6.231, 2.96, 3.116], [-12.462, 4.557, 3.116], [-2.077, 2.96, 3.116], [-8.308, 0.0, 5.193], [-10.385, 1.363, 5.193], [-4.154, 0.0, 5.193], [-6.231, 1.363, 5.193], [-12.462, 0.0, 5.193], [-2.077, 1.363, 5.193], [-4.101, 4.507, 7.134], [-0.038, 4.553, 7.29], [-8.311, 4.558, 7.318], [-10.423, 2.973, 7.264], [-6.178, 2.93, 7.3], [-2.059, 2.844, 7.378], [-4.035, 5.88, 9.126], [-0.141, 6.034, 9.255], [-8.427, 5.927, 9.447], [-6.163, 1.315, 9.45], [-10.569, 1.506, 9.486], [-2.14, 1.477, 9.71], [-8.282, 3.041, 10.232], [-4.132, 3.92, 10.655], [-11.778, 4.94, 11.55], [-5.929, 5.121, 11.819], [-11.814, 2.14, 12.579], [-2.364, 5.185, 12.668], [-5.431, 2.13, 12.707], [-8.846, 5.366, 12.748], [-8.681, 2.357, 13.586], [-2.372, 2.199, 13.786], [-11.828, 5.182, 13.941], [-5.476, 5.123, 14.127], [-10.256, 3.644, 14.94], [-7.143, 0.771, 14.978], [-3.862, 3.626, 15.04], [-0.901, 0.769, 15.04], [-0.855, 3.69, 16.208], [-10.209, 0.748, 16.15], [-7.139, 3.674, 16.2], [-3.938, 0.731, 16.231], [-0.835, 0.721, 17.394], [-10.216, 3.707, 17.328], [-7.104, 0.724, 17.352], [-3.99, 3.7, 17.396], [-2.405, 5.163, 18.528], [-11.742, 2.214, 18.502], [-8.666, 5.182, 18.492], [-5.548, 2.203, 18.508], [-2.412, 2.212, 19.699], [-11.757, 5.172, 19.685], [-8.656, 2.222, 19.671], [-5.541, 5.178, 19.685], [-2.414, 5.174, 20.883], [-11.762, 2.212, 20.863], [-8.652, 5.18, 20.855], [-5.532, 2.223, 20.867], [-3.983, 0.734, 21.999], [-0.858, 3.686, 22.006], [-10.204, 0.738, 21.993], [-7.097, 3.701, 21.991], [-3.976, 3.698, 23.183], [-0.851, 0.729, 23.188], [-10.21, 3.697, 23.178], [-7.105, 0.746, 23.17], [-3.964, 0.744, 24.357], [-0.84, 3.684, 24.367], [-10.23, 0.74, 24.354], [-7.118, 3.71, 24.351], [-5.545, 5.198, 25.476], [-2.406, 2.219, 25.507], [-11.765, 5.164, 25.513], [-8.656, 2.206, 25.489], [-5.53, 2.254, 26.627], [-2.402, 5.181, 26.66], [-11.743, 2.206, 26.714], [-8.693, 5.173, 26.645]]}, "structure_relaxed_in_r2scan": {"lattice_angstrom": [[0.0, 5.92, 0.0], [-12.462, 0.0, 0.0], [-0.135, -1.48, 42.983]], "species": ["Si", "Si", "Si", "Si", "Si", "Si", "Si", "Si", "La", "La", "La", "La", "As", "As", "As", "Ga", "As", "In", "As", "In", "In", "La", "Ga", "Ga", "Ga", "As", "As", "As", "As", "In", "As", "In", "As", "In", "Ga", "As", "Ga", "As", "Ga", "As", "As", "In", "As", "In", "As", "In", "Ga", "As", "Ga", "As", "Ga", "As", "As", "In", "As", "In", "As", "In", "Ga", "As", "Ga", "As", "Ga", "As", "As", "As", "As", "In", "In", "In", "Ga", "Ga", "Ga", "As", "As", "As", "La", "As", "As", "As", "La", "La", "La", "La", "Si", "Si", "Si", "Si", "Si", "Si", "Si", "Si", "La", "La", "La", "La", "Si", "Si", "Si", "Si", "Si", "Si", "Si", "Si", "La", "La", "La", "La", "Si", "Si", "Si", "Si", "Si", "Si", "Si", "Si", "La", "La", "La", "La", "Si", "Si", "Si", "Si", "Si", "Si", "Si", "Si", "La", "La", "La", "La"], "cartesian_positions_angstrom": [[-5.344, 0.77, -15.204], [-2.231, 3.689, -15.123], [-11.538, 0.618, -15.083], [-8.562, 3.793, -15.15], [-6.982, 2.231, -14.276], [-0.702, 2.104, -14.111], [-3.875, 5.158, -14.142], [-10.042, 5.13, -13.73], [-10.055, 2.179, -12.891], [-3.784, 2.255, -12.715], [-0.745, 5.124, -12.66], [-6.863, 5.203, -12.776], [-6.804, 2.234, -12.007], [-3.802, 5.238, -11.829], [-0.703, 2.115, -11.776], [-9.937, 5.328, -11.163], [-7.742, 4.965, -9.512], [-11.259, 3.043, -9.889], [-0.581, 4.862, -9.412], [-5.108, 4.116, -9.114], [-2.458, 2.951, -9.4], [-8.19, 2.059, -9.487], [-4.183, 5.895, -7.253], [-12.512, 5.932, -7.277], [-8.205, 5.95, -7.171], [-6.125, 1.548, -7.369], [-10.398, 1.431, -7.408], [-2.13, 1.375, -7.279], [-8.308, 4.557, -5.193], [-10.385, 2.96, -5.193], [-4.154, 4.557, -5.193], [-6.231, 2.96, -5.193], [-12.462, 4.557, -5.193], [-2.077, 2.96, -5.193], [-8.308, 0.0, -3.116], [-10.385, 1.363, -3.116], [-4.154, 0.0, -3.116], [-6.231, 1.363, -3.116], [-12.462, 0.0, -3.116], [-2.077, 1.363, -3.116], [-8.308, 4.557, -1.038], [-10.385, 2.96, -1.038], [-4.154, 4.557, -1.038], [-6.231, 2.96, -1.038], [-12.462, 4.557, -1.038], [-2.077, 2.96, -1.038], [-8.308, 0.0, 1.038], [-10.385, 1.363, 1.038], [-4.154, 0.0, 1.038], [-6.231, 1.363, 1.038], [-12.462, 0.0, 1.038], [-2.077, 1.363, 1.038], [-8.308, 4.557, 3.116], [-10.385, 2.96, 3.116], [-4.154, 4.557, 3.116], [-6.231, 2.96, 3.116], [-12.462, 4.557, 3.116], [-2.077, 2.96, 3.116], [-8.308, 0.0, 5.193], [-10.385, 1.363, 5.193], [-4.154, 0.0, 5.193], [-6.231, 1.363, 5.193], [-12.462, 0.0, 5.193], [-2.077, 1.363, 5.193], [-4.114, 4.511, 7.136], [-0.054, 4.547, 7.259], [-8.316, 4.568, 7.309], [-10.422, 2.985, 7.266], [-6.206, 2.936, 7.315], [-2.073, 2.847, 7.391], [-4.056, 5.902, 9.135], [-0.125, 6.022, 9.234], [-8.443, 5.908, 9.447], [-6.211, 1.323, 9.442], [-10.56, 1.502, 9.457], [-2.122, 1.471, 9.702], [-8.314, 3.033, 10.376], [-4.117, 3.93, 10.63], [-11.769, 5.001, 11.574], [-5.909, 5.092, 11.833], [-11.813, 2.121, 12.582], [-2.373, 5.161, 12.678], [-5.437, 2.135, 12.719], [-8.797, 5.334, 12.795], [-8.68, 2.329, 13.586], [-2.37, 2.177, 13.859], [-11.807, 5.153, 13.972], [-5.463, 5.17, 14.135], [-10.211, 3.635, 14.966], [-7.166, 0.796, 14.989], [-3.889, 3.62, 15.055], [-0.869, 0.751, 15.049], [-0.842, 3.675, 16.237], [-10.199, 0.738, 16.16], [-7.132, 3.683, 16.22], [-3.925, 0.735, 16.265], [-0.822, 0.712, 17.382], [-10.211, 3.694, 17.33], [-7.101, 0.723, 17.349], [-3.981, 3.69, 17.396], [-2.401, 5.168, 18.552], [-11.732, 2.211, 18.528], [-8.662, 5.175, 18.508], [-5.559, 2.195, 18.535], [-2.409, 2.203, 19.702], [-11.748, 5.158, 19.686], [-8.656, 2.215, 19.679], [-5.542, 5.176, 19.689], [-2.403, 5.168, 20.867], [-11.766, 2.204, 20.852], [-8.647, 5.175, 20.828], [-5.52, 2.218, 20.852], [-3.978, 0.725, 22.009], [-0.86, 3.679, 22.025], [-10.203, 0.731, 22.008], [-7.096, 3.697, 22.0], [-3.957, 3.686, 23.181], [-0.84, 0.72, 23.189], [-10.214, 3.693, 23.161], [-7.099, 0.739, 23.163], [-3.947, 0.739, 24.324], [-0.817, 3.686, 24.341], [-10.236, 0.721, 24.325], [-7.119, 3.696, 24.317], [-5.535, 5.192, 25.46], [-2.39, 2.211, 25.517], [-11.759, 5.161, 25.522], [-8.667, 2.197, 25.477], [-5.53, 2.239, 26.567], [-2.384, 5.164, 26.623], [-11.73, 2.182, 26.687], [-8.696, 5.169, 26.611]]}}], "notes_on_the_results": {"notes": ["in cell 1 the two interfaces together are rich in the semiconductor's anions, as the search could choose among a face's endings and add atoms; a real contact with fewer to draw on could have another barrier", "at electron barriers under 0.17 eV the Fermi level is inside r²SCAN's own conduction band, whose electrons may hold the barrier up", "in its cell the two crystals have mixed, so the interface isn't abrupt: the barrier there is that of the mixed layer found, and not of the contact's own crystal and face, and the interface energy includes the heat of that reaction, as far as this thin cell and short search let it go", "the search could add or remove atoms at the chemical potentials given, as if from a reservoir, and the interface energy includes what that gained; had the two crystals been their only source, with pure elements left over or the alloy's proportions shifted, the same cells would give 0.66 J/m², or less if those elements reacted in turn", "the calculated gap is 0.2 to 0.4 eV narrower than the measured one"]}, "run_times": ["structure search with the learned potential PET-MAD (132 atoms): 568 s on 16 vCPUs (AMD EPYC).", "r²SCAN relaxation in our DFT code (132 atoms): 212 s on 16 vCPUs (AMD EPYC).", "r²SCAN single point in our DFT code (132 atoms): 436 s on 16 vCPUs (AMD EPYC)."]}